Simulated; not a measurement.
{"series": "Responses to fields and strains: GaN with n La on cation sites, in a cell of 48 formula units, as a film at -1% strain", "what_changes": "the number n", "about": "These values are gathered from the members' own records, and the series may have further members that aren't given here. A pair of members is compared in the methods that have both. The methods disagree on it if two put it in opposite orders, each by more than any stated margin, and it's otherwise too close to tell if one is within that margin. Signs are counted likewise. A percentage is null where the mean size is within the margin. Agreement between methods doesn't show that they're right.", "quantities": [{"quantity": "the wurtzite phase's static permittivity along c", "methods_and_checks": ["DFT, for one domain at 0 K, from structures that the learned potential PET-MAD proposed. Each functional has its own relaxations. Against measurements, the static permittivity of stress-free cells in r²SCAN+rVV10 had errors of +0 to +1% (2 values) in GaN."], "members": [{"member": "n = 0 (Ga48N48)", "r²SCAN+rVV10": 10.42, "r²SCAN": 10.52, "PBEsol": 11.04, "LDA": 10.57}, {"member": "n = 4 (Ga44La4N48)", "r²SCAN+rVV10": 12.3, "r²SCAN": 12.42, "PBEsol": 13.07, "LDA": 12.58}, {"member": "n = 8 (Ga40La8N48)", "r²SCAN+rVV10": 14.27, "r²SCAN": 14.44, "PBEsol": 15.2, "LDA": 14.69}, {"member": "n = 16 (Ga32La16N48)", "r²SCAN+rVV10": 19.35, "r²SCAN": 19.41, "PBEsol": 20.67, "LDA": 20.32}], "agreement": {"margin": 0.05, "all methods": {"on_each_member's_sign": {"agree": 4, "disagree": 0}, "on_each_pair's_order": {"agree": 6, "disagree": 0}}, "r²SCAN against r²SCAN+rVV10": {"on_each_member's_sign": {"agree": 4, "disagree": 0}, "on_each_pair's_order": {"agree": 6, "disagree": 0}, "mean_difference": 0.112, "mean_absolute_difference_as_percent_of_the_mean_size": 0.8, "mean_absolute_difference_in_changes_between_members_as_percent_of_their_mean_size": 1.2}, "PBEsol against r²SCAN+rVV10": {"on_each_member's_sign": {"agree": 4, "disagree": 0}, "on_each_pair's_order": {"agree": 6, "disagree": 0}, "mean_difference": 0.91, "mean_absolute_difference_as_percent_of_the_mean_size": 6.5, "mean_absolute_difference_in_changes_between_members_as_percent_of_their_mean_size": 7.9}, "LDA against r²SCAN+rVV10": {"on_each_member's_sign": {"agree": 4, "disagree": 0}, "on_each_pair's_order": {"agree": 6, "disagree": 0}, "mean_difference": 0.455, "mean_absolute_difference_as_percent_of_the_mean_size": 3.2, "mean_absolute_difference_in_changes_between_members_as_percent_of_their_mean_size": 9.0}}}, {"quantity": "the wurtzite phase's e33, in C/m²", "methods_and_checks": ["DFT, for one domain at 0 K, from structures that the learned potential PET-MAD proposed. Each functional has its own relaxations. This quantity wasn't checked against measurements in GaN."], "members": [{"member": "n = 0 (Ga48N48)", "r²SCAN+rVV10": 0.69, "r²SCAN": 0.62, "PBEsol": 0.65, "LDA": 0.71}, {"member": "n = 4 (Ga44La4N48)", "r²SCAN+rVV10": 0.79, "r²SCAN": 0.73, "PBEsol": 0.79, "LDA": 0.86}, {"member": "n = 8 (Ga40La8N48)", "r²SCAN+rVV10": 0.78, "r²SCAN": 0.71, "PBEsol": 0.82, "LDA": 0.9}, {"member": "n = 16 (Ga32La16N48)", "r²SCAN+rVV10": 0.67, "r²SCAN": 0.62, "PBEsol": 0.68, "LDA": 0.68}], "agreement": {"margin": 0.015, "all methods": {"on_each_member's_sign": {"agree": 4, "disagree": 0}, "on_each_pair's_order": {"agree": 4, "disagree": 2}}, "r²SCAN against r²SCAN+rVV10": {"on_each_member's_sign": {"agree": 4, "disagree": 0}, "on_each_pair's_order": {"agree": 4, "disagree": 0, "too_close_to_tell": 2}, "mean_difference": -0.0625, "mean_absolute_difference_as_percent_of_the_mean_size": 8.5, "mean_absolute_difference_in_changes_between_members_as_percent_of_their_mean_size": 15.6}, "PBEsol against r²SCAN+rVV10": {"on_each_member's_sign": {"agree": 4, "disagree": 0}, "on_each_pair's_order": {"agree": 4, "disagree": 1, "too_close_to_tell": 1}, "mean_difference": 0.0025, "mean_absolute_difference_as_percent_of_the_mean_size": 3.1, "mean_absolute_difference_in_changes_between_members_as_percent_of_their_mean_size": 55.6}, "LDA against r²SCAN+rVV10": {"on_each_member's_sign": {"agree": 4, "disagree": 0}, "on_each_pair's_order": {"agree": 5, "disagree": 0, "too_close_to_tell": 1}, "mean_difference": 0.055, "mean_absolute_difference_as_percent_of_the_mean_size": 7.5, "mean_absolute_difference_in_changes_between_members_as_percent_of_their_mean_size": 84.4}}}, {"quantity": "the wurtzite phase's d33 with its plane clamped, in pm/V", "methods_and_checks": ["DFT, for one domain at 0 K, from structures that the learned potential PET-MAD proposed. Each functional has its own relaxations. This quantity wasn't checked against measurements in GaN."], "members": [{"member": "n = 0 (Ga48N48)", "r²SCAN+rVV10": 1.62, "r²SCAN": 1.48, "PBEsol": 1.61, "LDA": 1.65}, {"member": "n = 4 (Ga44La4N48)", "r²SCAN+rVV10": 2.26, "r²SCAN": 2.11, "PBEsol": 2.41, "LDA": 2.45}, {"member": "n = 8 (Ga40La8N48)", "r²SCAN+rVV10": 2.61, "r²SCAN": 2.4, "PBEsol": 2.94, "LDA": 3.0}, {"member": "n = 16 (Ga32La16N48)", "r²SCAN+rVV10": 3.01, "r²SCAN": 2.88, "PBEsol": 3.2, "LDA": 2.95}], "agreement": {"margin": 0.05, "all methods": {"on_each_member's_sign": {"agree": 4, "disagree": 0}, "on_each_pair's_order": {"agree": 5, "disagree": 0, "too_close_to_tell": 1}}, "r²SCAN against r²SCAN+rVV10": {"on_each_member's_sign": {"agree": 4, "disagree": 0}, "on_each_pair's_order": {"agree": 6, "disagree": 0}, "mean_difference": -0.157, "mean_absolute_difference_as_percent_of_the_mean_size": 6.6, "mean_absolute_difference_in_changes_between_members_as_percent_of_their_mean_size": 5.5}, "PBEsol against r²SCAN+rVV10": {"on_each_member's_sign": {"agree": 4, "disagree": 0}, "on_each_pair's_order": {"agree": 6, "disagree": 0}, "mean_difference": 0.165, "mean_absolute_difference_as_percent_of_the_mean_size": 7.2, "mean_absolute_difference_in_changes_between_members_as_percent_of_their_mean_size": 23.5}, "LDA against r²SCAN+rVV10": {"on_each_member's_sign": {"agree": 4, "disagree": 0}, "on_each_pair's_order": {"agree": 5, "disagree": 0, "too_close_to_tell": 1}, "mean_difference": 0.138, "mean_absolute_difference_as_percent_of_the_mean_size": 7.1, "mean_absolute_difference_in_changes_between_members_as_percent_of_their_mean_size": 33.4}}}, {"quantity": "the wurtzite phase's thickness coupling kt², in %", "methods_and_checks": ["DFT, for one domain at 0 K, from structures that the learned potential PET-MAD proposed. Each functional has its own relaxations. This quantity wasn't checked against measurements in GaN."], "members": [{"member": "n = 0 (Ga48N48)", "r²SCAN+rVV10": 1.2, "r²SCAN": 1.0, "PBEsol": 1.0, "LDA": 1.2}, {"member": "n = 4 (Ga44La4N48)", "r²SCAN+rVV10": 1.6, "r²SCAN": 1.4, "PBEsol": 1.6, "LDA": 1.9}, {"member": "n = 8 (Ga40La8N48)", "r²SCAN+rVV10": 1.6, "r²SCAN": 1.3, "PBEsol": 1.8, "LDA": 2.0}, {"member": "n = 16 (Ga32La16N48)", "r²SCAN+rVV10": 1.2, "r²SCAN": 1.0, "PBEsol": 1.2, "LDA": 1.1}], "agreement": {"margin": 0.15, "all methods": {"on_each_member's_sign": {"agree": 4, "disagree": 0}, "on_each_pair's_order": {"agree": 4, "disagree": 0, "too_close_to_tell": 2}}, "r²SCAN against r²SCAN+rVV10": {"on_each_member's_sign": {"agree": 4, "disagree": 0}, "on_each_pair's_order": {"agree": 4, "disagree": 0, "too_close_to_tell": 2}, "mean_difference": -0.225, "mean_absolute_difference_as_percent_of_the_mean_size": 16.1, "mean_absolute_difference_in_changes_between_members_as_percent_of_their_mean_size": 18.8}, "PBEsol against r²SCAN+rVV10": {"on_each_member's_sign": {"agree": 4, "disagree": 0}, "on_each_pair's_order": {"agree": 4, "disagree": 0, "too_close_to_tell": 2}, "mean_difference": 0.0, "mean_absolute_difference_as_percent_of_the_mean_size": 7.1, "mean_absolute_difference_in_changes_between_members_as_percent_of_their_mean_size": 75.0}, "LDA against r²SCAN+rVV10": {"on_each_member's_sign": {"agree": 4, "disagree": 0}, "on_each_pair's_order": {"agree": 4, "disagree": 0, "too_close_to_tell": 2}, "mean_difference": 0.15, "mean_absolute_difference_as_percent_of_the_mean_size": 14.3, "mean_absolute_difference_in_changes_between_members_as_percent_of_their_mean_size": 112.5}}}, {"quantity": "the wurtzite phase's C33, in GPa", "methods_and_checks": ["DFT, for one domain at 0 K, from structures that the learned potential PET-MAD proposed. Each functional has its own relaxations. Against measurements, the stiffness of stress-free cells in r²SCAN+rVV10 had errors of −2 to +5% (5 values) in GaN."], "members": [{"member": "n = 0 (Ga48N48)", "r²SCAN+rVV10": 426.0, "r²SCAN": 421.0, "PBEsol": 403.0, "LDA": 431.0}, {"member": "n = 4 (Ga44La4N48)", "r²SCAN+rVV10": 351.0, "r²SCAN": 346.0, "PBEsol": 329.0, "LDA": 353.0}, {"member": "n = 8 (Ga40La8N48)", "r²SCAN+rVV10": 299.0, "r²SCAN": 295.0, "PBEsol": 279.0, "LDA": 298.0}, {"member": "n = 16 (Ga32La16N48)", "r²SCAN+rVV10": 222.0, "r²SCAN": 216.0, "PBEsol": 213.0, "LDA": 230.0}], "agreement": {"margin": 1.5, "all methods": {"on_each_member's_sign": {"agree": 4, "disagree": 0}, "on_each_pair's_order": {"agree": 6, "disagree": 0}}, "r²SCAN against r²SCAN+rVV10": {"on_each_member's_sign": {"agree": 4, "disagree": 0}, "on_each_pair's_order": {"agree": 6, "disagree": 0}, "mean_difference": -5.0, "mean_absolute_difference_as_percent_of_the_mean_size": 1.5, "mean_absolute_difference_in_changes_between_members_as_percent_of_their_mean_size": 0.9}, "PBEsol against r²SCAN+rVV10": {"on_each_member's_sign": {"agree": 4, "disagree": 0}, "on_each_pair's_order": {"agree": 6, "disagree": 0}, "mean_difference": -18.5, "mean_absolute_difference_as_percent_of_the_mean_size": 5.7, "mean_absolute_difference_in_changes_between_members_as_percent_of_their_mean_size": 6.6}, "LDA against r²SCAN+rVV10": {"on_each_member's_sign": {"agree": 4, "disagree": 0}, "on_each_pair's_order": {"agree": 6, "disagree": 0}, "mean_difference": 3.5, "mean_absolute_difference_as_percent_of_the_mean_size": 1.2, "mean_absolute_difference_in_changes_between_members_as_percent_of_their_mean_size": 4.5}}}]}